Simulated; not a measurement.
{"formula": "Cs2TlLaO4", "space_group": "I-4", "property": "refractive index and optical absorption", "method": {"name": "r²SCAN+rVV10 by independent particles, moved to HSE06's gap, without excitons, local fields, phonons or spin–orbit coupling", "program": "dft", "known_error": "In our tests on 54 crystals with direct gaps over 1.2 eV, it missed the refractive index measured below the gap by 3% on average, while Abbe numbers were about a quarter too high, and absorption near the edge was often only half the measured."}, "notes": ["If p, d or f levels of Tl form a band edge, spin–orbit coupling mixes them, which can brighten a weak or forbidden transition, though not one that parity forbids, and can shrink the spread between polarisations. r²SCAN+rVV10 misplaces the f levels of La, so the transitions from or to them are unreliable.", "The onsets share the error of HSE06's gap. In our tests on 150 semiconductors to which it gave 1 to 4 eV, HSE06 missed the measured gap by 0.3 eV on average, and was up to about 1 eV too narrow in ionic ones.", "The remaining notes are on the crystal's structure and ground state.", "The gap in r²SCAN+rVV10 is typically 20 to 30% too narrow, by our tests."], "values": {"refractive_index_at_long_wavelengths": 1.9, "electronic_permittivity": 3.6, "refractive_index_at_589_nm": 1.95, "refractive_index_at_589_nm_by_polarisation": {"across c": 1.98, "along c": 1.89}, "birefringence_at_long_wavelengths": 0.087, "birefringence_at_589_nm": 0.094, "abbe_number": 22, "onset_of_direct_absorption_at_1_per_μm_eV": 3.95, "onset_above_band_gap_eV": 0.65, "onset_of_direct_absorption_at_10_per_μm_eV": 4.28, "direct_absorption_at_589_nm_per_μm": 0, "efficiency_of_an_ideal_solar_cell_0.5_μm_thick_by_direct_absorption_percent": 0.1}, "structure": {"cell": {"a": 6.622, "c": 8.391}, "sites": [["Cs", "2a", 0, 0, 0], ["Cs", "2c", 0, 0.5, 0.25], ["Tl", "2b", 0, 0, 0.5], ["La", "2d", 0, 0.5, 0.75], ["O", "8g", 0.155, 0.2455, 0.6161]], "relaxed_in": "r²SCAN+rVV10", "starting_structure": "a calculated one from the Alexandria database"}, "ground_state": {"method": "r²SCAN+rVV10", "program": "dft", "energy_above_hull_meV_per_atom": 82, "magnetic_order": "none"}, "notes_on_the_results": {"notes": ["Every transition is moved up by 1.05 eV, which makes the least direct gap 3.79 eV, as in HSE06. The band gap in HSE06 is 3.30 eV, and without phonons nothing is absorbed between the two.", "The transition across r²SCAN+rVV10's least direct gap, at Γ, is weak: its Kane energy 2|p|²/m is 0.06 eV, as a mean over polarisations (0.08 across c and 0.00 along c). That is summed over the 2 transitions within about 0.03 eV of the lowest. The first transition at that point whose mean Kane energy is 1 eV or more lies 0.63 eV higher.", "Some polarisation reaches 1 per μm at 3.92 eV, and at 4.01 eV all of them do, a spread of 0.09 eV. By axis, it is first reached at 4.01 eV across c and 3.92 eV along c.", "Up to 11 eV, the mean ε₂, smoothed by 0.1 eV, has peaks of 3.5 at 4.5 eV, 2.5 at 6.5 eV and 4.0 at 7.6 eV."]}, "run_times": {"this_property": ["HSE06 single point (8 atoms, 4×4×4 k-mesh): 16 s on 16 vCPUs (Intel Xeon).", "r²SCAN+rVV10 single point with independent-particle optics (8 atoms, 108 k-points, 80 bands, k·p interpolation between the k-points): 29 s on 4 vCPUs (AMD EPYC).", "r²SCAN+rVV10 single point with independent-particle optics (8 atoms, 108 k-points, 1 k-point for the optics, 28 empty bands): 16 s on 4 vCPUs (AMD EPYC).", "Together these used 7.3 vCPU-minutes."]}}